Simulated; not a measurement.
{"title": "Solution and diffusion of O in amorphous WSi₂", "host": "amorphous WSi₂", "guest": "O", "method": "Plane-wave PAW DFT in VASP 6.6.1, as means over periodic cells of 100 to 120 atoms that learned potentials quenched. The learned potential PET-MAD-S 1.6 mapped the guest's sites and hops. r²SCAN chose among them, and relaxed the lowest site and the highest saddle. PBEsol and RPBE are single points on those structures, scaled to their own volumes of the host, and may themselves prefer others. The searches, relaxations and vibrations used 400 eV, the k-point (¼, ¼, ¼), Gaussian smearing of 0.15 eV and, for most elements, cheaper PAW files. The final single points used 500 eV, a shifted 2×2×2 mesh and smearing of 0.1 eV, extrapolated to none, with the files O_GW_new, Si, W_sv. Atoms were moved without spin. r²SCAN's final run was repeated from starting moments for the glass alone, and for another structure if that or a rough test of its own gained over 0.01 eV. The lower counts, and the other methods have no spin. r²SCAN favours moments, so a few μB in a cell needn't mean that the real glass is magnetic. The potential's own forces on the glass alone were subtracted from it, and we added weak springs against the glass's rearrangements, which it puts too low. Sites and tops were ranked by DFT's single points, less the potential's estimate of their further relaxation, and it also chose the steps of DFT's relaxations. The highest saddle was converged on DFT's forces, has a negative curvature along its mode, and was relaxed to both sides. The energies of the other sites and tops are r²SCAN's single points at structures that the potential relaxed, and so are too high, and can lie over the converged saddle. The chain's neighbours and jumps are all the potential's, and its sample of places is spread evenly over the potential's ranking.", "lab_check": "This sort of case hasn't been checked against measurements. For H in metallic glasses, the same calculation mostly gave barriers that were too high, by 30 to 80%, and too low a D.", "known_errors": "Six cells with H, O or F were repeated in r²SCAN in four ways: on a 3×3×3 mesh, at 600 eV with more exact PAW files, relaxed on the final settings, and in a second program (our DFT code). The activation energy of diffusion moved by at most 0.08 eV or 6%, and the solution energy by at most 0.03 eV or 14% for H, and 0.11 eV or 3% for O and F. The search can err by more. A harder map, from another seed, changed neither energy in three cells with H. In six with O or F it left the solution energy alone, and changed the activation energy by −7 to +3%, or once by −13% through a fall of the glass's own. In three with Cl it moved the solution energy by −0.9 to +0.2 eV (up to 70%), and the activation energy by −8 to +39%. Relaxing four more sites in DFT gave a lower total energy in 2 of 12 cells with O or F, by 8 and 24% of the activation energy, perhaps through falls of the glass's own. No other guest had these tests. They came before a further search, with the guest in each host atom's place, which a cell names if it had it. Between the cells of one glass, the activation energy of diffusion has a standard deviation of about 15%. The solution energy's is 0.06 eV for H in alloys and 0.2 eV in nitrides and carbides (of a typical 0.4 eV), 0.2 to 0.3 eV for N, O and F (about 10%), 0.3 to 0.4 eV for B, C and Cl (35 to 50%), and 0.2, 0.45 and 0.7 eV for He, S and Ar (about 20%). Br's is 0.7 eV, as large as its typical value. A smaller difference between two hosts may be chance.", "the_host": {"cells": "3 periodic cells with no surface, chosen from four or five for a low energy and no strong Bragg peak, though so small a cell can be partly ordered or demixed. Learned potentials quenched them from the melt (NEP89, under 1 GPa, at about 2 and 10 K/ps). The learned PET-MAD-S 1.6 annealed each briefly and kept whichever of 580 or more local disturbances, swaps of unlike atoms among them, lowered it, and r²SCAN relaxed it to about zero stress, in our DFT code, which also gave its density and modulus. Such a glass can still settle further, and a deposited film can be more porous, less pure or crystalline.", "atoms_in_a_cell": {"Si": 72, "W": 36}, "density_g_cm3": 9.02, "rough_bulk_modulus_GPa": 180.0}, "definitions": "The guest is one added, neutral atom in a cell of fixed size. No atom is taken out, so a slow reaction with the film could end lower. Its solution energy is that of the lowest site found, over the glass and one atom's share of triplet O₂ gas, in the same method. The activation energy of permeation is that of the highest saddle on the lowest chain of hops found that repeats without end, in whichever direction is easiest, from the same zero, and can be negative. That of diffusion is the difference of the two. Both are for a dilute guest that has found the lowest site, with no pores, surfaces or other guests, and none of the three includes vibrations. A chain restores the glass once in each period, so any easier way that leaves it changed, as by trading places with its atoms, is missed. Sites at which the potential shows that the glass has had a fall of its own aren't used. Where DFT still finds that the glass's moves at the site or the saddle lower it without the guest, that energy counts from the lower glass. The guest's own damage can hide such a fall, and none is taken out of the total energies of the chain and the other places. Vibrations are the guest's own, harmonic, with the host held, and at the saddle the two highest count. All three can be real there, since the unstable mode also moves the host. A zero-point term is to be added to its energy. D can be off by several orders of magnitude, and by most when cold. It's the chain's mean squared jump times the quantum harmonic rate from the lowest site over the highest saddle, with no tunnelling, no other sites filled and no other saddles. Its mean over the cells is geometric. A partial volume comes from the rise in pressure and the host's rough bulk modulus, and so does the estimated change at a relaxed volume, which isn't included in any value. Neighbours are at most 15% farther than the nearest atom, or 28% once each distance is divided by the sum of the two covalent radii. atoms_near gives the x, y and z from the guest, in Å, of the atoms within 3.4 Å. Charges are Bader's.", "means_over_the_cells": {"solution_energy_eV": {"r²SCAN": -3.05, "PBEsol": -2.86, "RPBE": -2.4}, "activation_energy_of_permeation_eV": {"r²SCAN": -0.46, "PBEsol": -0.58, "RPBE": -0.1}, "activation_energy_of_diffusion_eV": {"r²SCAN": 2.59, "PBEsol": 2.29, "RPBE": 2.3}, "zero-point_terms_eV": {"r²SCAN": {"solution_energy": 0.04, "activation_energy_of_permeation": 0.01, "activation_energy_of_diffusion": -0.03}}, "log10_of_D_in_m²_per_s": {"25 °C": {"r²SCAN": -50.3, "PBEsol": -45.1, "RPBE": -45.5, "spread": 5.1}, "100 °C": {"r²SCAN": -41.5, "PBEsol": -37.4, "RPBE": -37.7, "spread": 4.1}, "400 °C": {"r²SCAN": -26.0, "PBEsol": -23.7, "RPBE": -23.8, "spread": 2.3}}, "log10_of_the_ideal_gas's_pressure_in_bar_that_half_fills_the_lowest_site": {"25 °C": {"r²SCAN": -93.1, "PBEsol": -86.7, "RPBE": -71.2, "spread": 22.0}, "100 °C": {"r²SCAN": -72.5, "PBEsol": -67.3, "RPBE": -54.9, "spread": 17.5}, "400 °C": {"r²SCAN": -36.0, "PBEsol": -33.2, "RPBE": -26.3, "spread": 9.7}}}, "methods_agree_on_the_sign_of": {"solution_energy": true, "activation_energy_of_permeation": true}, "methods'_spread_as_a_%_of_the_activation_energy_of_diffusion": 12, "by_cell": {"cell 1": {"search": "On the potential, 220 starts, 100 shakes of the lower sites and 819 rough paths gave sites at 193 places over 1 Å apart, and 75 saddles. No saddles were found to join 31 of the paths that were refined, which count by their highest points. In its further search for the lowest site, 540 starts had the guest in a host atom's place, and that atom in a hole beside it.", "solution_energy_eV": {"r²SCAN": -2.78, "PBEsol": -2.4, "RPBE": -2.07}, "activation_energy_of_permeation_eV": {"r²SCAN": -0.31, "PBEsol": -0.65, "RPBE": -0.04}, "activation_energy_of_diffusion_eV": {"r²SCAN": 2.47, "PBEsol": 1.76, "RPBE": 2.03}, "r²SCAN": {"lowest_site": {"neighbours_Å": "Si 1.68, Si 1.71, W 2.29", "charge_e": -1.62, "cell's_moment_μB": {"with_the_guest": 0.0, "glass_alone": 0.0}, "wavenumbers_per_cm": "256, 417, 768", "partial_volume_Å³": 12.8, "estimated_change_at_a_relaxed_volume_eV": -0.12, "host's_largest_move_Å": "Si 1.41", "without_the_guest": "the glass relaxes to another state, at -0.12 eV on the searches' settings, and with only some of those moves to one at -0.31", "atoms_near": "Si -0.77 1.41 0.51; Si 0.36 -0.87 -1.42; W 1.53 -0.88 1.45; Si 2.36 0.32 -1.63; Si -0.74 -1.56 2.35; Si 1.07 2.88 0.50; Si 0.33 0.78 3.05; Si 1.37 -2.84 -0.59; Si -3.07 -1.14 -0.35; Si -0.59 1.34 -3.06"}, "highest_saddle": {"neighbours_Å": "Si 1.71, Si 1.97, W 2.24", "charge_e": -1.6, "cell's_moment_μB": {"with_the_guest": 0.0, "glass_alone": 0.0}, "wavenumbers_per_cm": "145i, 360, 629", "partial_volume_Å³": 6.6, "estimated_change_at_a_relaxed_volume_eV": -0.05, "host's_largest_move_Å": "Si 1.49", "without_the_guest": "the glass relaxes to another state, at -0.31 eV on the searches' settings", "atoms_near": "Si -0.10 0.69 1.56; Si -1.82 -0.75 -0.07; W 1.26 0.71 -1.71; Si -1.22 1.31 -1.43; Si 0.76 -2.11 0.51; Si 0.45 -1.56 -2.00; Si 2.76 0.16 0.47; W -2.42 0.73 1.94; Si 1.84 2.70 -0.20; Si -1.31 2.88 0.97"}, "total_energies_over_the_lowest_site's_on_the_searches'_settings_eV": {"an_even_sample_of_the_places": [["2 Si, 1 W", 0.58], ["2 Si, 1 W", 1.4], ["3 Si, 1 W", 1.7], ["2 Si, 1 W", 1.99], ["1 Si, 2 W", 2.16], ["2 Si, 1 W", 2.23], ["3 Si, 1 W", 2.21], ["1 Si, 2 W", 2.81], ["2 Si, 2 W", 2.63], ["2 Si, 2 W", 3.56]], "one_period_of_the_chain": [{"from": "2 Si, 1 W", "site_eV": 1.36, "jump_Å": 2.1, "through": "3 Si, 1 W", "converged_saddle_eV": 2.51}, {"from": "3 Si", "site_eV": 0.95, "jump_Å": 0.1, "through": "3 Si", "top_eV": 1.35}, {"from": "3 Si", "site_eV": 1.2, "jump_Å": 0.7, "through": "3 Si", "rough_path's_top_eV": 1.65}, {"from": "2 Si, 1 W", "site_eV": 0.69, "jump_Å": 1.5, "through": "1 Si, 1 W", "rough_path's_top_eV": 2.03}, {"from": "1 Si, 2 W", "site_eV": 1.46, "jump_Å": 0.1, "through": "1 Si, 2 W", "top_eV": 1.61}, {"from": "1 Si, 2 W", "site_eV": 1.62, "jump_Å": 1.3, "through": "2 Si, 2 W", "top_eV": 2.02}, {"from": "3 Si, 1 W", "site_eV": 1.3, "jump_Å": 1.0, "through": "2 Si, 1 W", "top_eV": 1.95}, {"from": "2 Si, 1 W", "site_eV": 1.84, "jump_Å": 1.8, "through": "2 Si, 1 W", "rough_path's_top_eV": 1.96}, {"from": "2 Si, 1 W", "site_eV": 1.4, "jump_Å": 2.0, "through": "1 Si, 1 W", "rough_path's_top_eV": 2.05}, {"from": "2 Si, 1 W", "site_eV": 1.06, "jump_Å": 1.4, "through": "1 Si, 1 W", "top_eV": 2.27}, {"from": "2 Si, 1 W", "site_eV": 2.1, "jump_Å": 1.8, "through": "3 Si, 1 W", "top_eV": 2.44}, {"from": "2 Si, 1 W", "site_eV": 1.07, "jump_Å": 0.8, "through": "2 Si, 2 W", "top_eV": 2.56}, {"from": "2 Si, 2 W", "site_eV": 2.47, "jump_Å": 1.5, "through": "2 Si, 2 W", "top_eV": 2.54}, {"from": "2 Si, 1 W", "site_eV": 1.57, "jump_Å": 1.2, "through": "2 Si, 1 W", "top_eV": 2.11}, {"from": "3 Si", "site_eV": 1.33, "jump_Å": 1.0, "through": "2 Si", "top_eV": 2.11}, {"from": "3 Si", "site_eV": 2.01, "jump_Å": 0.8, "through": "3 Si", "top_eV": 2.14}, {"from": "2 Si, 1 W", "site_eV": 1.6, "jump_Å": 1.1, "through": "2 Si", "top_eV": 2.21}, {"from": "2 Si, 1 W", "site_eV": 1.7, "jump_Å": 1.2, "through": "2 Si, 1 W", "top_eV": 2.3}, {"from": "2 Si, 1 W", "site_eV": 1.91, "jump_Å": 1.7, "through": "1 Si, 1 W", "rough_path's_top_eV": 2.16}, {"from": "2 Si, 1 W", "site_eV": 0.51, "jump_Å": 1.3, "saddle": "none on the potential"}, {"from": "3 Si, 1 W", "site_eV": 1.15, "jump_Å": 1.1, "through": "3 Si, 1 W", "top_eV": 1.99}, {"from": "2 Si, 1 W", "site_eV": 1.97, "jump_Å": 0.9, "through": "2 Si, 1 W", "top_eV": 2.09}, {"from": "2 Si, 1 W", "site_eV": 1.43, "jump_Å": 1.7, "through": "3 Si, 1 W", "rough_path's_top_eV": 1.71}, {"from": "2 Si, 1 W", "site_eV": 1.31, "jump_Å": 0.1, "through": "2 Si, 1 W", "top_eV": 1.62}]}}}, "cell 2": {"search": "On the potential, 220 starts, 100 shakes of the lower sites and 802 rough paths gave sites at 191 places over 1 Å apart, and 78 saddles. No saddles were found to join 14 of the paths that were refined, which count by their highest points. In its further search for the lowest site, 540 starts had the guest in a host atom's place, and that atom in a hole beside it.", "solution_energy_eV": {"r²SCAN": -3.39, "PBEsol": -3.35, "RPBE": -2.78}, "activation_energy_of_permeation_eV": {"r²SCAN": -0.33, "PBEsol": -0.53, "RPBE": -0.02}, "activation_energy_of_diffusion_eV": {"r²SCAN": 3.06, "PBEsol": 2.82, "RPBE": 2.75}, "r²SCAN": {"lowest_site": {"neighbours_Å": "Si 1.76, Si 1.77, Si 1.77", "charge_e": -1.74, "cell's_moment_μB": {"with_the_guest": 0.0, "glass_alone": 0.0}, "wavenumbers_per_cm": "295, 562, 617", "partial_volume_Å³": 2.5, "estimated_change_at_a_relaxed_volume_eV": -0.01, "host's_largest_move_Å": "W 0.21", "without_the_guest": "the glass relaxes back", "atoms_near": "Si 1.25 1.23 -0.17; Si -1.36 -0.10 -1.13; Si 0.21 -0.59 1.66; Si -2.31 -0.37 1.73; Si 1.13 -0.40 -2.72; Si -0.83 1.50 2.53; Si 1.53 -2.47 1.11; W 0.43 1.96 -2.41; Si 3.10 -0.17 0.72; W 1.62 1.49 2.33; Si -2.41 2.11 0.77; W -2.55 -2.09 -0.15; Si -0.36 -3.25 -0.75"}, "highest_saddle": {"neighbours_Å": "Si 1.76, Si 1.92, W 2.42, W 2.47, W 2.66", "charge_e": -1.53, "cell's_moment_μB": {"with_the_guest": 0.0, "glass_alone": 0.0}, "wavenumbers_per_cm": "295i, 278, 445", "partial_volume_Å³": 5.7, "estimated_change_at_a_relaxed_volume_eV": -0.02, "host's_largest_move_Å": "Si 0.29", "without_the_guest": "the glass relaxes back", "atoms_near": "Si 0.94 1.38 -0.55; Si -0.36 -1.47 1.19; W -1.71 1.28 -1.14; W 0.86 0.62 2.23; Si -2.29 -1.25 -0.25; W -0.70 -0.84 -2.42; Si -1.73 1.31 1.60; Si 2.58 -0.42 0.75; Si 0.62 -2.68 -1.25; Si 1.84 -0.92 -2.36; W -0.17 3.25 0.68"}, "total_energies_over_the_lowest_site's_on_the_searches'_settings_eV": {"an_even_sample_of_the_places": [["2 Si, 1 W", 1.24], ["3 Si, 1 W", 1.46], ["3 Si, 1 W", 2.02], ["2 Si, 1 W", 1.78], ["2 Si, 1 W", 2.16], ["2 Si, 2 W", 2.63], ["2 Si, 1 W", 2.71], ["1 Si, 2 W", 2.8], ["2 Si, 2 W", 2.74], ["1 Si, 3 W", 3.25]], "one_period_of_the_chain": [{"from": "3 Si, 1 W", "site_eV": 1.46, "jump_Å": 2.0, "through": "2 Si, 3 W", "converged_saddle_eV": 3.1}, {"from": "1 Si, 2 W", "site_eV": 1.48, "jump_Å": 2.7, "through": "2 Si, 2 W", "top_eV": 2.77}, {"from": "2 Si, 1 W", "site_eV": 1.64, "jump_Å": 1.0, "saddle": "none on the potential"}, {"from": "3 Si", "site_eV": 0.38, "jump_Å": 2.1, "through": "2 Si, 1 W", "top_eV": 2.6}, {"from": "2 Si, 1 W", "site_eV": 2.41, "jump_Å": 1.1, "through": "2 Si, 2 W", "top_eV": 2.52}, {"from": "2 Si, 1 W", "site_eV": 2.19, "jump_Å": 0.2, "through": "1 Si, 1 W", "top_eV": 2.46}, {"from": "1 Si, 1 W", "site_eV": 2.42, "jump_Å": 1.3, "through": "1 Si, 1 W", "top_eV": 2.67}, {"from": "3 Si, 1 W", "site_eV": 2.61, "jump_Å": 1.4, "through": "3 Si, 1 W", "top_eV": 2.62}, {"from": "3 Si, 1 W", "site_eV": 1.86, "jump_Å": 1.9, "through": "3 Si, 1 W", "top_eV": 2.6}, {"from": "3 Si, 1 W", "site_eV": 1.71, "jump_Å": 2.2, "through": "2 Si, 1 W", "top_eV": 2.84}, {"from": "2 Si, 1 W", "site_eV": 2.48, "jump_Å": 1.0, "through": "1 Si, 1 W", "rough_path's_top_eV": 2.64}, {"from": "1 Si, 1 W", "site_eV": 2.59, "jump_Å": 2.0, "through": "2 Si, 1 W", "rough_path's_top_eV": 2.77}]}}}, "cell 3": {"search": "On the potential, 220 starts, 100 shakes of the lower sites and 839 rough paths gave sites at 178 places over 1 Å apart, and 62 saddles. No saddles were found to join 30 of the paths that were refined, which count by their highest points. In its further search for the lowest site, 540 starts had the guest in a host atom's place, and that atom in a hole beside it.", "solution_energy_eV": {"r²SCAN": -2.99, "PBEsol": -2.83, "RPBE": -2.37}, "activation_energy_of_permeation_eV": {"r²SCAN": -0.76, "PBEsol": -0.56, "RPBE": -0.23}, "activation_energy_of_diffusion_eV": {"r²SCAN": 2.23, "PBEsol": 2.27, "RPBE": 2.13}, "r²SCAN": {"lowest_site": {"neighbours_Å": "Si 1.70, Si 1.75, Si 1.91", "charge_e": -1.74, "cell's_moment_μB": {"with_the_guest": 0.0, "glass_alone": 0.0}, "wavenumbers_per_cm": "304, 401, 700", "partial_volume_Å³": 7.7, "estimated_change_at_a_relaxed_volume_eV": -0.03, "host's_largest_move_Å": "Si 0.53", "without_the_guest": "the glass relaxes back", "atoms_near": "Si 0.36 0.85 -1.43; Si 0.48 0.42 1.63; Si -1.45 -1.17 0.42; Si 1.33 -1.94 -1.87; Si -0.16 -1.58 2.62; Si -2.71 1.53 0.08; W -2.14 0.48 2.25; Si 3.05 0.82 -0.42; Si -0.17 3.15 0.53; Si 2.19 -2.36 0.41; Si -1.64 1.36 -2.52; Si 2.08 2.13 1.56"}, "highest_saddle": {"neighbours_Å": "Si 1.63, W 2.09", "charge_e": -1.51, "cell's_moment_μB": {"with_the_guest": 0.0, "glass_alone": 0.0}, "wavenumbers_per_cm": "226i, 348, 799", "partial_volume_Å³": 14.8, "estimated_change_at_a_relaxed_volume_eV": -0.1, "host's_largest_move_Å": "Si 0.75", "without_the_guest": "the glass relaxes back", "atoms_near": "Si -1.53 -0.45 -0.36; W 1.86 -0.85 0.44; Si 0.80 0.80 1.82; Si -0.43 2.36 0.36; Si 1.54 0.03 -2.04; Si 1.79 1.83 -0.27; Si 0.59 -2.79 -0.18; Si 0.00 -2.19 2.17; Si -0.85 -2.13 -2.10; W -2.81 1.57 0.26; Si -0.19 1.74 -2.87; W -1.88 -2.81 0.28"}, "total_energies_over_the_lowest_site's_on_the_searches'_settings_eV": {"an_even_sample_of_the_places": [["2 Si, 1 W", 0.58], ["2 Si, 2 W", 1.42], ["1 Si, 3 W", 2.41], ["3 Si, 1 W", 1.89], ["2 Si, 1 W", 2.25], ["2 Si, 2 W", 2.36], ["2 Si, 3 W", 2.28], ["2 Si, 2 W", 2.5], ["1 Si, 3 W", 3.02], ["2 Si, 2 W", 3.08]], "one_period_of_the_chain": [{"from": "2 Si, 1 W", "site_eV": 1.13, "jump_Å": 2.1, "through": "1 Si, 1 W", "converged_saddle_eV": 2.24}, {"from": "3 Si, 1 W", "site_eV": 1.43, "jump_Å": 0.6, "saddle": "none on the potential"}, {"from": "2 Si, 1 W", "site_eV": 1.34, "jump_Å": 1.4, "through": "2 Si", "top_eV": 1.97}, {"from": "2 Si, 1 W", "site_eV": 1.73, "jump_Å": 0.8, "through": "2 Si, 1 W", "top_eV": 1.91}, {"from": "1 Si, 2 W", "site_eV": 1.08, "jump_Å": 0.9, "through": "1 Si, 1 W", "top_eV": 1.71}, {"from": "2 Si, 1 W", "site_eV": 1.4, "jump_Å": 1.2, "through": "2 Si, 1 W", "top_eV": 1.74}, {"from": "2 Si", "site_eV": 1.22, "jump_Å": 0.8, "through": "3 Si", "top_eV": 1.34}, {"from": "3 Si", "site_eV": 1.37, "jump_Å": 0.9, "through": "2 Si", "top_eV": 1.82}, {"from": "3 Si", "site_eV": 1.88, "jump_Å": 0.6, "through": "3 Si", "top_eV": 1.8}, {"from": "2 Si", "site_eV": 1.54, "jump_Å": 0.6, "through": "2 Si, 1 W", "top_eV": 1.54}, {"from": "2 Si, 1 W", "site_eV": 1.35, "jump_Å": 1.8, "through": "3 Si", "rough_path's_top_eV": 2.01}, {"from": "2 Si, 1 W", "site_eV": 1.93, "jump_Å": 1.2, "saddle": "none on the potential"}, {"from": "2 Si", "site_eV": 1.17, "jump_Å": 0.7, "through": "2 Si, 1 W", "top_eV": 1.28}, {"from": "2 Si, 1 W", "site_eV": 1.26, "jump_Å": 0.8, "saddle": "none on the potential"}, {"from": "2 Si, 2 W", "site_eV": 1.73, "jump_Å": 0.7, "saddle": "none on the potential"}, {"from": "1 Si, 2 W", "site_eV": 2.28, "jump_Å": 0.8, "through": "1 Si, 2 W", "top_eV": 2.25}, {"from": "2 Si, 2 W", "site_eV": 2.01, "jump_Å": 0.1, "through": "2 Si, 2 W", "top_eV": 2.26}, {"from": "1 Si, 2 W", "site_eV": 1.95, "jump_Å": 0.1, "saddle": "none on the potential"}, {"from": "2 Si, 2 W", "site_eV": 2.08, "jump_Å": 1.6, "through": "2 Si, 1 W", "rough_path's_top_eV": 2.26}, {"from": "2 Si, 1 W", "site_eV": 1.32, "jump_Å": 1.3, "through": "2 Si, 1 W", "top_eV": 1.65}, {"from": "3 Si", "site_eV": 0.31, "jump_Å": 1.9, "through": "3 Si", "top_eV": 1.55}, {"from": "3 Si", "site_eV": 0.4, "jump_Å": 1.5, "through": "2 Si", "top_eV": 1.99}, {"from": "3 Si", "site_eV": 1.21, "jump_Å": 0.0, "saddle": "none on the potential"}, {"from": "3 Si", "site_eV": 1.21, "jump_Å": 0.8, "through": "2 Si", "top_eV": 1.46}, {"from": "3 Si", "site_eV": 1.23, "jump_Å": 1.3, "through": "3 Si, 1 W", "top_eV": 2.1}, {"from": "3 Si, 1 W", "site_eV": 1.89, "jump_Å": 1.7, "through": "2 Si, 1 W", "top_eV": 2.17}, {"from": "2 Si, 1 W", "site_eV": 1.12, "jump_Å": 0.0, "saddle": "none on the potential"}, {"from": "2 Si, 1 W", "site_eV": 1.14, "jump_Å": 0.2, "through": "2 Si, 1 W", "top_eV": 1.3}, {"from": "2 Si, 1 W", "site_eV": 1.34, "jump_Å": 0.2, "through": "2 Si, 1 W", "top_eV": 1.38}, {"from": "2 Si, 1 W", "site_eV": 1.06, "jump_Å": 1.3, "through": "3 Si, 1 W", "top_eV": 1.83}, {"from": "3 Si, 1 W", "site_eV": 1.36, "jump_Å": 1.4, "through": "2 Si, 2 W", "top_eV": 2.22}]}}}}, "doubts": ["Some of these results are doubtful; see the notes after them."], "notes_on_the_results": {"doubts": ["In cell 1, some or all of the glass's moves at the lowest site lead, without the guest, to a state 0.32 eV lower in r²SCAN. That energy counts from the lower glass, and the values that rest on it are unsure by as much.", "In cell 1, some or all of the glass's moves at the highest saddle lead, without the guest, to a state 0.31 eV lower in r²SCAN. That energy counts from the lower glass, and the values that rest on it are unsure by as much."]}, "run_times": ["r²SCAN relaxation of the glass alone, in VASP, 3 runs (108 atoms): 254 to 486 s each on 16 vCPUs (AMD EPYC).", "a map of the guest's sites and hops on the learned potential PET-MAD-S 1.6, 3 runs (109 atoms): 5,817 to 8,953 s each on 32 vCPUs (AMD EPYC, Intel Xeon).", "r²SCAN single points, relaxations and vibrations at the guest's sites, in VASP, 5 runs (109 atoms): 488 to 1,898 s each on 32 vCPUs (AMD EPYC).", "final r²SCAN single point without spin, in VASP, 11 runs (108 to 109 atoms): 605 to 1,383 s each on 32 vCPUs (AMD EPYC, Intel Xeon).", "final r²SCAN single point with spin, in VASP, 3 runs (108 atoms): 1,522 to 1,718 s each on 32 vCPUs (AMD EPYC, Intel Xeon).", "r²SCAN single points with and without spin, in VASP, 8 runs (108 to 109 atoms): 349 to 740 s each on 16 vCPUs (AMD EPYC).", "final PBEsol single point without spin, in VASP, 11 runs (108 to 109 atoms): 243 to 474 s each on 32 vCPUs (AMD EPYC, Intel Xeon).", "final RPBE single point without spin, in VASP, 11 runs (108 to 109 atoms): 341 to 513 s each on 32 vCPUs (AMD EPYC, Intel Xeon).", "r²SCAN relaxation of the glass with its guest taken out, in VASP, 12 runs (108 atoms): 411 to 1,390 s each on 16 vCPUs (AMD EPYC, Intel Xeon).", "r²SCAN single points, saddles and vibrations along the guest's chains of hops, in VASP, 3 runs (109 atoms): 5,642 to 16,887 s each on 32 vCPUs (AMD EPYC, Intel Xeon).", "the guest in the host's atoms' places, on the learned potential PET-MAD-S 1.6, 3 runs (109 atoms): 857 to 1,204 s each on 32 vCPUs (AMD EPYC).", "r²SCAN single points of the guest's gas or crystal, in VASP (2 atoms): 526 s on 16 vCPUs (AMD EPYC).", "PBEsol single points of the guest's gas or crystal, in VASP (2 atoms): 488 s on 16 vCPUs (AMD EPYC).", "RPBE single points of the guest's gas or crystal, in VASP (2 atoms): 416 s on 16 vCPUs (AMD EPYC)."]}